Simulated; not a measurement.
{"material": "amorphous Al₀.₉Mg₀.₁O₁.₄₅ on monolayer MoSe₂", "family": "amorphous insulators on monolayer channels", "design": {"channel": "MoSe2", "host": "Al", "guest": "Mg", "share": 0.1, "nitrogen": 0}, "what": "one cell of amorphous Al₀.₉Mg₀.₁O₁.₄₅", "formula": "Al46Mg5O74", "method": "Quenched from the melt with the learned potential PET-MAD, which also gave the vibrations, and relaxed with its cell in r²SCAN (our DFT code). The gap with vibrations is from one snapshot, so its difference from the gap at rest is noisy. A gap is at Γ. It passes over one filled level for every 20 anions, and up to as many empty ones that are spread over fewer than ten atoms. Our DFT code is version 0.2.0, and VASP is version 6.6.1, in our patched build r10. PET-MAD gives forces in two ways, as the gradient of its energy and by a quicker direct prediction, which needn't agree with it. This cell was quenched with the gradient, and the glasses in the method's own check against measurements with the direct forces. The optical permittivity is from r²SCAN in VASP.", "check_against_measurements": {"summary": "This method failed its check, against 20 barriers for holes by photoemission on MoS₂ and WS₂ of one or more layers. A change of insulator was 1.31 eV off (root mean square), where 0.5 was allowed and predicting no change gives 1.28. The values were 1.0 eV off, and the worst, one each of TiO₂ and ZnO, 2.5 eV. Three changes of channel on silica were 0.95 eV off, against 0.57. Six conduction edges by internal photoemission were from 0.4 eV too low to 1.4 eV too high. These figures are from before hydrogen was tethered to the anions in the melt. The channel's gap, which the barrier for electrons subtracts, is unchecked, as are the density, the permittivity and the bonds.", "properties": {}}, "caveats": ["By our own rule, a cell is partly crystallised if its cations' strongest Bragg peak is over half a perfect crystal's. Glassy ones have 0.15 to 0.4 of it, and some lie between.", "The hybrid's gaps of these glasses can miss those of real films by about 2 eV either way. Silica's is 9.9 eV against a measured 8.9 (Afanas'ev and Stesmans, 2000)."], "quench_ps": 14.1, "partly_crystallised": false, "density_g_cm3": 3.023, "optical_permittivity_zz": 2.739, "gap_ev": {"r2scan": 4.112, "hse06": 5.176, "dielectric_dependent_pbe0": 7.07, "dielectric_dependent_pbe0_with_vibrations": 6.975}, "cations": {"Al": {"anions_around": 4.37, "median_bond_angstrom": 1.791}, "Mg": {"anions_around": 5.0, "median_bond_angstrom": 2.098}}, "largest_force_left_ev_angstrom": 0.014, "structure_from_learned_potential": {"lattice_angstrom": [[11.174, 0.0, 0.0], [0.0, 11.174, 0.0], [0.0, 0.0, 11.174]], "sites_fractional": [["Mg", 0.0978, 0.5995, 0.6546], ["O", 0.121, 0.4567, 0.5174], ["O", 0.0941, 0.5739, 0.8396], ["O", 0.5769, 0.1211, 0.3382], ["O", 0.4766, 0.0406, 0.5519], ["O", 0.3461, 0.8111, 0.5487], ["O", 0.0727, 0.2346, 0.6151], ["Al", 0.9635, 0.9832, 0.8682], ["O", 0.2769, 0.9715, 0.9918], ["Mg", 0.7199, 0.6976, 0.0418], ["O", 0.0711, 0.0581, 0.7764], ["O", 0.5288, 0.8795, 0.3809], ["O", 0.1019, 0.6759, 0.4822], ["O", 0.046, 0.3238, 0.8729], ["Al", 0.0885, 0.7992, 0.2578], ["O", 0.2616, 0.2909, 0.9551], ["Al", 0.6866, 0.9329, 0.783], ["Al", 0.902, 0.8932, 0.6215], ["Mg", 0.3722, 0.9821, 0.8358], ["Al", 0.5574, 0.7104, 0.8479], ["O", 0.9095, 0.5639, 0.4369], ["Al", 0.5978, 0.9225, 0.0707], ["Al", 0.852, 0.4886, 0.5681], ["Al", 0.7271, 0.2004, 0.7327], ["Al", 0.6705, 0.5715, 0.2852], ["Mg", 0.889, 0.2495, 0.9445], ["Al", 0.8781, 0.7152, 0.4225], ["O", 0.0419, 0.8371, 0.652], ["O", 0.6646, 0.0692, 0.094], ["Al", 0.382, 0.4869, 0.2815], ["Al", 0.038, 0.2143, 0.7639], ["Al", 0.1934, 0.5853, 0.1234], ["O", 0.5347, 0.6781, 1.0], ["O", 0.8795, 0.2008, 0.7638], ["Al", 0.4679, 0.006, 0.3098], ["Al", 0.1976, 0.997, 0.3946], ["Al", 0.6154, 0.1466, 0.9609], ["O", 0.6362, 0.8736, 0.9244], ["O", 0.2143, 0.8446, 0.3461], ["O", 0.9536, 0.0796, 0.991], ["Al", 0.3387, 0.2619, 0.8213], ["O", 0.8833, 0.6746, 0.944], ["Al", 0.463, 0.5941, 0.4779], ["O", 0.9854, 0.4116, 0.2936], ["Al", 0.3325, 0.2447, 0.3244], ["O", 0.2476, 0.3746, 0.7283], ["Al", 0.6852, 0.7074, 0.6148], ["O", 0.7332, 0.7014, 0.3535], ["O", 0.322, 0.5962, 0.4017], ["O", 0.3316, 0.1303, 0.7343], ["Al", 0.8472, 0.3616, 0.355], ["Al", 0.7338, 0.0916, 0.2419], ["O", 0.4565, 0.8112, 0.7812], ["Al", 0.1406, 0.9518, 0.6802], ["Al", 0.2247, 0.2974, 0.1096], ["O", 0.3226, 0.1826, 0.1652], ["O", 0.7366, 0.4941, 0.8957], ["O", 0.6721, 0.823, 0.1613], ["O", 0.21, 0.0167, 0.5512], ["Al", 0.1871, 0.3343, 0.5796], ["O", 0.6978, 0.2769, 0.9469], ["O", 0.3335, 0.073, 0.3568], ["Al", 0.604, 0.1269, 0.5054], ["Al", 0.3342, 0.1144, 0.5765], ["O", 0.1081, 0.6345, 0.2514], ["O", 0.9261, 0.0094, 0.5165], ["O", 0.7006, 0.5395, 0.5773], ["O", 0.655, 0.0867, 0.818], ["Al", 0.6701, 0.8397, 0.3158], ["Al", 0.6, 0.4116, 0.5959], ["O", 0.5197, 0.5597, 0.7994], ["O", 0.7503, 0.9684, 0.353], ["O", 0.0797, 0.2277, 0.1357], ["O", 0.1269, 0.4493, 0.0694], ["O", 0.9522, 0.8242, 0.3348], ["Al", 0.4422, 0.5467, 0.0048], ["O", 0.4628, 0.3469, 0.7955], ["O", 0.2532, 0.3745, 0.2601], ["Al", 0.3695, 0.0676, 0.0722], ["O", 0.8652, 0.3629, 0.0785], ["Al", 0.162, 0.871, 0.0108], ["O", 0.8857, 0.0617, 0.2187], ["O", 0.2979, 0.2501, 0.4935], ["Al", 0.6108, 0.3037, 0.344], ["O", 0.8458, 0.9357, 0.7683], ["O", 0.5205, 0.5676, 0.3289], ["O", 0.0874, 0.9146, 0.1425], ["Al", 0.2459, 0.7269, 0.4523], ["O", 0.546, 0.7099, 0.5409], ["Al", 0.3774, 0.4958, 0.7442], ["O", 0.5521, 0.4309, 0.0154], ["O", 0.0715, 0.0496, 0.3248], ["Al", 0.0038, 0.3695, 0.1442], ["O", 0.4622, 0.1095, 0.9526], ["O", 0.2853, 0.6192, 0.6816], ["Al", 0.0371, 0.6925, 0.9212], ["O", 0.4631, 0.9671, 0.1557], ["O", 0.5848, 0.2853, 0.4995], ["O", 0.1583, 0.7114, 0.0343], ["O", 0.6355, 0.8825, 0.6407], ["O", 0.7227, 0.5551, 0.141], ["O", 0.6719, 0.3471, 0.7191], ["O", 0.4577, 0.4777, 0.5839], ["O", 0.4637, 0.3407, 0.3003], ["Al", 0.1671, 0.4342, 0.8903], ["Al", 0.7214, 0.4285, 0.041], ["O", 0.8626, 0.3416, 0.5105], ["Al", 0.5967, 0.4153, 0.8528], ["Al", 0.8229, 0.5972, 0.8187], ["O", 0.3491, 0.5585, 0.1415], ["Al", 0.9211, 0.9856, 0.3589], ["O", 0.7056, 0.7022, 0.7733], ["O", 0.7565, 0.2385, 0.2979], ["O", 0.8234, 0.7703, 0.5581], ["Al", 0.3285, 0.7653, 0.7039], ["O", 0.7069, 0.4356, 0.3482], ["O", 0.7297, 0.1286, 0.5926], ["Mg", 0.9055, 0.1787, 0.5669], ["Al", 0.0213, 0.0735, 0.1448], ["Al", 0.0659, 0.5375, 0.3938], ["O", 0.3176, 0.5151, 0.9065], ["O", 0.0441, 0.8532, 0.9079], ["Al", 0.5041, 0.8685, 0.5449], ["O", 0.9117, 0.5563, 0.6942], ["O", 0.2469, 0.8811, 0.7662]]}, "structure_after_r2scan": {"lattice_angstrom": [[11.396, -0.123, 0.071], [-0.123, 10.976, -0.17], [0.071, -0.17, 11.186]], "sites_fractional": [["Mg", 0.1011, 0.5989, 0.6559], ["O", 0.1168, 0.4537, 0.5179], ["O", 0.0942, 0.5693, 0.8405], ["O", 0.5809, 0.118, 0.3394], ["O", 0.4782, 0.041, 0.5506], ["O", 0.3529, 0.808, 0.5457], ["O", 0.0688, 0.2327, 0.6136], ["Al", 0.9668, 0.9757, 0.8681], ["O", 0.2808, 0.9644, 0.9913], ["Mg", 0.717, 0.6881, 0.0407], ["O", 0.069, 0.0585, 0.7772], ["O", 0.5316, 0.8772, 0.3796], ["O", 0.1126, 0.6756, 0.4877], ["O", 0.0499, 0.3199, 0.8771], ["Al", 0.0893, 0.7993, 0.2573], ["O", 0.2644, 0.2899, 0.955], ["Al", 0.69, 0.9334, 0.7836], ["Al", 0.9028, 0.8959, 0.6214], ["Mg", 0.3738, 0.9829, 0.8349], ["Al", 0.5549, 0.7223, 0.8514], ["O", 0.9118, 0.5691, 0.4399], ["Al", 0.5925, 0.9138, 0.0711], ["Al", 0.8502, 0.4939, 0.5686], ["Al", 0.7276, 0.2042, 0.7344], ["Al", 0.6664, 0.5675, 0.2843], ["Mg", 0.892, 0.2458, 0.947], ["Al", 0.8707, 0.7171, 0.4187], ["O", 0.0377, 0.8403, 0.652], ["O", 0.6666, 0.0617, 0.0967], ["Al", 0.3832, 0.4849, 0.2781], ["Al", 0.0347, 0.2144, 0.762], ["Al", 0.196, 0.586, 0.1273], ["O", 0.5297, 0.6853, 0.0025], ["O", 0.8778, 0.2078, 0.7636], ["Al", 0.4699, 0.0029, 0.312], ["Al", 0.199, 0.9989, 0.3938], ["Al", 0.62, 0.1415, 0.9671], ["O", 0.6313, 0.8742, 0.9211], ["O", 0.2158, 0.8439, 0.3429], ["O", 0.952, 0.0742, 0.9924], ["Al", 0.3341, 0.2663, 0.8167], ["O", 0.8816, 0.6759, 0.9448], ["Al", 0.4621, 0.5929, 0.4765], ["O", 0.9837, 0.4119, 0.2938], ["Al", 0.3321, 0.2426, 0.3228], ["O", 0.2441, 0.3736, 0.7278], ["Al", 0.6833, 0.7118, 0.6158], ["O", 0.7326, 0.7004, 0.3493], ["O", 0.3251, 0.593, 0.4004], ["O", 0.3342, 0.1293, 0.7329], ["Al", 0.8439, 0.3652, 0.3526], ["Al", 0.7392, 0.0873, 0.2403], ["O", 0.4533, 0.8153, 0.7814], ["Al", 0.1416, 0.953, 0.6787], ["Al", 0.2246, 0.2931, 0.1089], ["O", 0.3154, 0.1755, 0.1646], ["O", 0.728, 0.5025, 0.8975], ["O", 0.6704, 0.8192, 0.1594], ["O", 0.2127, 0.0153, 0.5502], ["Al", 0.1837, 0.3328, 0.5782], ["O", 0.705, 0.2731, 0.9629], ["O", 0.3379, 0.0715, 0.3578], ["Al", 0.6062, 0.1271, 0.5061], ["Al", 0.3377, 0.1145, 0.5743], ["O", 0.11, 0.6327, 0.2554], ["O", 0.9232, 0.0114, 0.5172], ["O", 0.7016, 0.541, 0.5826], ["O", 0.6603, 0.0887, 0.8204], ["Al", 0.6699, 0.8383, 0.3138], ["Al", 0.5981, 0.4135, 0.5993], ["O", 0.5169, 0.5687, 0.7974], ["O", 0.7542, 0.9671, 0.3516], ["O", 0.0793, 0.2273, 0.1351], ["O", 0.1316, 0.4477, 0.0711], ["O", 0.9543, 0.8218, 0.3345], ["Al", 0.438, 0.5499, 0.0057], ["O", 0.4564, 0.3538, 0.7881], ["O", 0.2574, 0.3727, 0.2588], ["Al", 0.3732, 0.0607, 0.0743], ["O", 0.8742, 0.3747, 0.0718], ["Al", 0.1622, 0.869, 0.0112], ["O", 0.8907, 0.0636, 0.2231], ["O", 0.2959, 0.2503, 0.4935], ["Al", 0.6096, 0.3, 0.3427], ["O", 0.8467, 0.9352, 0.7703], ["O", 0.5193, 0.5666, 0.3257], ["O", 0.0869, 0.9156, 0.1424], ["Al", 0.2505, 0.727, 0.4471], ["O", 0.5503, 0.7091, 0.5374], ["Al", 0.3761, 0.4995, 0.743], ["O", 0.5446, 0.4328, 0.008], ["O", 0.074, 0.0494, 0.3302], ["Al", 0.0064, 0.3717, 0.1429], ["O", 0.4697, 0.1011, 0.9586], ["O", 0.2855, 0.6177, 0.683], ["Al", 0.0344, 0.6865, 0.9249], ["O", 0.4624, 0.9615, 0.1577], ["O", 0.5859, 0.2861, 0.4992], ["O", 0.1539, 0.7087, 0.0392], ["O", 0.6351, 0.8851, 0.6418], ["O", 0.7169, 0.5483, 0.1405], ["O", 0.6648, 0.3485, 0.7244], ["O", 0.4592, 0.4789, 0.5828], ["O", 0.465, 0.3354, 0.2987], ["Al", 0.1682, 0.434, 0.8919], ["Al", 0.725, 0.4232, 0.036], ["O", 0.8604, 0.3447, 0.5073], ["Al", 0.5861, 0.4283, 0.8502], ["Al", 0.8171, 0.603, 0.8171], ["O", 0.3485, 0.5614, 0.1429], ["Al", 0.9243, 0.9864, 0.3598], ["O", 0.7039, 0.7087, 0.7744], ["O", 0.7546, 0.241, 0.2892], ["O", 0.82, 0.773, 0.5568], ["Al", 0.3296, 0.767, 0.7007], ["O", 0.7052, 0.4375, 0.353], ["O", 0.7291, 0.1319, 0.5924], ["Mg", 0.9029, 0.1843, 0.5657], ["Al", 0.0206, 0.0723, 0.1427], ["Al", 0.0657, 0.539, 0.3982], ["O", 0.3163, 0.5195, 0.9065], ["O", 0.0486, 0.8484, 0.9072], ["Al", 0.5074, 0.8683, 0.5441], ["O", 0.9096, 0.5602, 0.697], ["O", 0.2468, 0.8838, 0.7596]]}, "run_times": ["r²SCAN and HSE06 on the channel in our DFT code, 2 runs (3 to 12 atoms): 10 to 58 s each on 16 vCPUs (AMD EPYC).", "melt and quench of the film with PET-MAD, 16 runs (159 atoms): 2,422 to 4,992 s each on 4 vCPUs (AMD EPYC).", "relaxation of the sheet on the film with PET-MAD and D3, 16 runs (195 atoms): 284 to 959 s each on 4 vCPUs (AMD EPYC, Intel Xeon).", "r²SCAN+rVV10 relaxation of the stack in our DFT code, 16 runs (195 atoms): 62 to 202 s each on 16 vCPUs (AMD EPYC, Intel Xeon).", "melt, quench and vibrations of the glass with PET-MAD, on its energy's gradient, 6 runs (125 atoms): 2,507 to 2,859 s each on 4 vCPUs (Intel Xeon).", "r²SCAN relaxation of the glass in our DFT code, 6 runs (125 atoms): 58 to 301 s each on 16 vCPUs (AMD EPYC, Intel Xeon).", "levels of the glass in our DFT code, once with HSE06 and twice with dielectric-dependent PBE0, 6 runs (125 atoms): 125 to 426 s each on 16 vCPUs (AMD EPYC, Intel Xeon)."]}